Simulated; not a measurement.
{"formula": "La3SbS6", "space_group": "Cmc2_1", "property": "spontaneous polarisation and its reversal", "method": {"name": "r²SCAN+rVV10, with a search for a non-polar structure from which the Berry phase could be followed, at 0 K", "program": "The DFT code, with our own scripts for that search", "known_error": "In our tests on eight crystals a second program repeated the reference's energy within about 4 meV per atom, but those references all had sound paths to their crystals, and lay less than 200 meV per atom above them."}, "notes": ["The reference was relaxed with its symmetry held, and is given with its own axes, origin and order of sites.", "Of six far references that were found, DFT was given only the one that a learned potential, PET-OMat, chose after relaxing each itself. No value here is the potential's.", "References were sought only in the crystal's primitive cell. An antipolar order that needs a larger cell wasn't tried, and could lie far lower, even below the crystal.", "The values leave out spin–orbit coupling.", "The remaining notes are on the crystal's structure and ground state.", "The gap in r²SCAN+rVV10 is typically 20 to 30% too narrow, by our tests."], "caution": "Some of these results are doubtful; see the notes after them.", "structure": {"cell": {"a": 11.065, "b": 13.846, "c": 7.078}, "sites": [["La", "4a", 0, 0.0998, 0], ["La", "8b", 0.186, 0.3979, 0.0814], ["Sb", "4a", 0, 0.326, 0.6091], ["S", "4a", 0, 0.2699, 0.2306], ["S", "4a", 0, 0.4849, 0.8358], ["S", "8b", 0.162, 0.2412, 0.7846], ["S", "8b", 0.1638, 0.024, 0.2892]], "relaxed_in": "r²SCAN+rVV10", "starting_structure": "a calculated one from the Alexandria database"}, "values": {"spontaneous_polarisation_μC_per_cm2": null, "switching_barrier_upper_bound_meV_per_atom": null, "polar_well_depth_upper_bound_meV_per_atom": 56.6, "ideal_switching_field_upper_bound_MV_per_cm": null, "reference_energy_above_the_crystal_meV_per_atom": 136, "reference_structure": {"space_group": "C2/c", "cell": {"a": 10.785, "b": 14.152, "c": 7.038, "beta": 97.28}, "sites": [["La", "4e", 0, 0.4053, 0.25], ["La", "8f", 0.1947, 0.1102, 0.263], ["Sb", "4e", 0, 0.83, 0.25], ["S", "4a", 0, 0, 0], ["S", "4c", 0.25, 0.25, 0], ["S", "8f", 0.1007, 0.2606, 0.509], ["S", "8f", 0.1638, 0.4841, 0.9989]]}}, "ground_state": {"method": "r²SCAN+rVV10", "program": "dft", "energy_above_hull_meV_per_atom": 49, "magnetic_order": "none"}, "notes_on_the_results": {"notes": ["No polarisation or barrier is given. The reference is a non-polar structure halfway to the reversed crystal, but it has no gap, or one under 0.15 eV, in r²SCAN+rVV10 (whose gaps are usually too narrow). Each atom is taken straight to a nearby place of its kind in the reversed copy, so routes on which a group turns far, and most on which layers slide, aren't tried.", "The search went on to far references, which take a large shear, or a shift of over 1.2 Å for some atom or 0.56 Å as a root mean square. Their paths' values are printed only for comparison, since a real crystal may well not switch by so long a route.", "A far one, in space group P2_1/m, lies 56.6 meV per atom above the crystal, which is lower than any near one, and so sets the depth of the polar well. Its unrelaxed path's barrier is 56.6 meV per atom, and it carries 24.9 μC/cm²."]}, "run_times": {"this_property": ["r²SCAN+rVV10 relaxation, 4 runs (20 atoms): from 14 s (16 k-points, 8 steps) to 29 s (90 k-points, 7 steps) on 16 vCPUs (AMD EPYC), summing to 77 s.", "r²SCAN+rVV10 single point, 2 runs (20 atoms): 13 s (80 k-points) and 24 s (192 k-points) on 16 vCPUs (AMD EPYC).", "The learned potential PET-OMat, screening of polarisation-switching paths (20 atoms, 6 paths): 38 s on 4 vCPUs (AMD EPYC).", "r²SCAN+rVV10 single point with band energies, 3 runs (20 atoms, 48 k-points): from 12 s (bands at 15 k-points) to 24 s (bands at 99 k-points) on 16 vCPUs, summing to 59 s.", "r²SCAN+rVV10 single point with Berry-phase polarisation, 10 runs (20 atoms, 80 k-points): 13 to 20 s each on 16 vCPUs (AMD EPYC), summing to 2.8 min.", "Together these used 93 vCPU-minutes."]}}